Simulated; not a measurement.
{"stack_from_the_bottom_up": "Al3Sc(111) | about 10 Å of melt-quenched TaN | Al3Sc(111)", "subject": "The electrical resistance and the adhesion of a thin melt-quenched film between two conductors, as at the floor of a via in a chip's wiring.", "series": ["Conductors on both sides of about 10 Å of melt-quenched TaN (what changes is the conductor)", "Films of melt-quenched TaN between two crystals of Al3Sc(111) (what changes is the film's thickness)", "Liners between two crystals of Al3Sc(111) (what changes is the liner, which is one sheet, a film of about 1 nm, or a few such films)"], "method": {"structure": "Plane-wave PAW r²SCAN in our DFT code, at 0 K, with a smooth cutoff centred on 510 eV and no spin–orbit coupling. The slab has 192 atoms and 87 Å², with vacuum beyond it and a dipole correction. Its crystals share one plane lattice, at which each bulk was relaxed along the normal. Each lead's outer planes keep that bulk's spacing, and the upper ones move as one block. The rest was relaxed with 12 k-points in the plane and 0.2 eV of Gaussian smearing, without spin.", "search": "The film's atoms were placed at random and heated to 5250 K between frozen leads, at a chosen density, on the learned potential PET-MAD-XS. It was cooled at once or within up to 7 ps (with every mass set to 40 u), and then briefly warmed to 700 K with the leads and its thickness free. Of 45 such quenches, PET-MAD picked the lowest that kept both leads whole and were nowhere much ordered, or else the least ordered. r²SCAN relaxed 3, which can order one further, and its lowest is given. So they're small samples of a very fast quench, chosen against order, and neither the film's lowest form nor a deposited film.", "resistance": "Landauer transmission at zero bias between two semi-infinite perfect crystals, from plane-wave PAW DFT in our DFT code, in r²SCAN, PBEsol and LAK (the meta-GGA of Lebeda, Aschebrock and Kümmel), all on one structure. The junction's potential comes from a slab of 288 atoms, with about 15 Å or more of each crystal, k-points that span 38 Å or more, a Gaussian smearing of 0.1 eV and no search for lower electronic states. Each crystal's potential comes from a bulk run of its own. The plane waves fade out smoothly around 510 eV in r²SCAN, 480 eV in PBEsol and 570 eV in LAK. The conductance per area, G, is averaged over the electrons' energies at 300 K, with the atoms at rest, and is summed over 74 inequivalent k-points in r²SCAN, on a fixed mesh of 12×12. With G₁ and G₂ the perfect crystals' ballistic conductances, the specific resistance is 1/G − (1/G₁ + 1/G₂)/2, a formula that takes the arriving electrons' directions to be randomised. 1 fΩ m² is 10⁻¹⁵ Ω m².", "adhesion": "The stack is parted at the weakest rigid cut that was found, which may run through the film, along one of its faces or just inside a lead. The rigid work of separation leaves each half's atoms as they were. The potentials ranked 110 partings, and r²SCAN their best 2. The relaxed work is the same cut's, and is lowered by any energy that the quenched film frees by rearranging, so that cut or another may relax to much less. The whole film is also parted rigidly from each lead, which strips off any of its light atoms that have bonded to that lead, and can leave one with no neighbour. Each half keeps the stack's plane lattice, and for the relaxed work was shaken and relaxed by r²SCAN, with no search for reconstructions. The energies are single points with 22 k-points and 0.15 eV of smearing, extrapolated to none, each with a search for lower electronic states, which tries other magnetic orders in r²SCAN only. PBEsol and RPBE use r²SCAN's structures, scaled evenly to their own mean volume of the two leads."}, "checks_and_errors": {"resistance": "This method missed its lab check. On sharp joins of 27 pairs of elemental metals, the main method differed from the resistances measured in cold, mostly sputtered multilayers by a factor of 1.8 on average, with 16 too high, and several off by over threefold. A magnet counted by a quarter of the sum of its two spins' resistances. Without the 4 pairs that mix most in those samples the mean factor was 1.6. Where two pairs' measurements differ by over 75%, it ordered them rightly 83% of the time. Through a layer of h-BN it was many orders of magnitude under the one measurement, whose transferred sheet may not have been in clean contact. We found no usable measurement for a conducting liner, a residue or a compound's join. As a second code, SIESTA with TBtrans repeated 88 of our smaller junctions in PBEsol, on the same structures and by the same formula. Of those, 53 had a liner or residue, and 81 were drawn at random. It gave no result on 2 more. It hadn't finished 2 more. Our DFT code's whole resistance differed from SIESTA's by a median 1.9%, and by at most 17%.", "adhesion": "Works of adhesion missed our lab check, on 12 similar pairs, nearly all with Cu. Clean cells at 0 K differed from the measurements, most of which were made hot, by 99% of their size on average (10 too high).", "our_tests_of_these_stacks": "In 12 stacks without a quenched film, longer leads with refined k-points moved the resistance by under 4%, but by 9% through graphene, and in eight denser k-points moved the work by under 1%. The other samples show how much the arrangement matters. No wider repeat or slower quench was tried.", "limits": "Each sample is one small periodic patch, whose atoms are at rest. Semilocal functionals can make an oxide or a nitride conduct too well."}, "layers_in_r²SCAN": {"lower Al3Sc": {"crystal": "L12", "surface_cells": 3, "principal_strains_in_the_plane_percent": [0.0, 0.0], "strain_along_the_normal_percent": 0.0}, "TaN": {"atoms": {"Ta": 36, "N": 36}, "atoms_per_nm2": 83.0, "range_of_their_heights_A": 10.03}, "upper Al3Sc": {"crystal": "L12", "surface_cells": 3, "principal_strains_in_the_plane_percent": [0.0, 0.0], "strain_along_the_normal_percent": 0.0, "least_angle_between_its_closest_rows_and_those_of_the_crystal_below_deg": 0, "orientation": "the lower lead's, turned by 180° about the normal"}}, "resistance": {"by_method": {"r²SCAN": {"specific_resistance_fOhm_m2": 6.81, "conductance_per_fOhm_m2": 0.1154, "perfect_crystal's_ballistic_conductance_per_fOhm_m2": 0.54, "percent_of_channels_reflected": 78.6, "change_in_the_resistance_on_every_other_k_point_percent": 0.2}, "PBEsol": {"specific_resistance_fOhm_m2": 6.22, "conductance_per_fOhm_m2": 0.1239, "perfect_crystal's_ballistic_conductance_per_fOhm_m2": 0.541, "percent_of_channels_reflected": 77.1, "change_in_the_resistance_on_every_other_k_point_percent": 0.0}, "LAK": {"specific_resistance_fOhm_m2": 7.15, "conductance_per_fOhm_m2": 0.1111, "perfect_crystal's_ballistic_conductance_per_fOhm_m2": 0.54, "percent_of_channels_reflected": 79.4, "change_in_the_resistance_on_every_other_k_point_percent": 0.8}}, "range_across_methods_as_percent_of_their_mean": 13.8, "what_it_adds_to_a_via_of_10_by_10_nm_in_r²SCAN_ohm": 68.1}, "adhesion": {"the weakest cut": {"rigid_work_of_separation_J_m2": {"r²SCAN": 2.54, "PBEsol": 2.66, "RPBE": 2.12}, "relaxed_work_of_separation_J_m2": {"r²SCAN": 2.38, "PBEsol": 2.5, "RPBE": 1.96}, "where": "The cut leaves the film whole, and tears 9 Al + 3 Sc from the upper lead.", "work_functions_of_the_relaxed_faces_in_r²SCAN_eV": {"lower half": 4.1, "upper half": 4.33}}, "lower Al3Sc | TaN": {"rigid_work_of_parting_the_whole_film_from_that_lead_J_m2": {"r²SCAN": 3.98, "PBEsol": 4.08, "RPBE": 3.26}}, "TaN | upper Al3Sc": {"rigid_work_of_parting_the_whole_film_from_that_lead_J_m2": {"r²SCAN": 5.67, "PBEsol": 5.75, "RPBE": 4.68}}}, "other_samples": [{"upper_lead's_orientation": "turned by 180° about the normal from the given form's", "r²SCAN_energy_over_the_given_form_J_m2": 0.231, "r²SCAN_specific_resistance_fOhm_m2": 5.8, "r²SCAN_rigid_work_of_separation_J_m2": 2.57, "r²SCAN_relaxed_work_of_separation_J_m2": 2.26, "notes": ["The film is disordered, apart from any layering.", "The cut leaves the film whole, and tears 9 Al + 3 Sc from the upper lead.", "As the halves relaxed, 2 of the film's 72 atoms moved by over 0.5 Å, and the furthest went 0.8 Å."]}, {"r²SCAN_energy_over_the_given_form_J_m2": 0.279, "r²SCAN_specific_resistance_fOhm_m2": 6.04, "r²SCAN_rigid_work_of_separation_J_m2": 2.4, "r²SCAN_relaxed_work_of_separation_J_m2": 2.18, "notes": ["The film is disordered, apart from any layering.", "The cut leaves the film whole, and tears 9 Al + 3 Sc from the lower lead.", "As the halves relaxed, none of the film's 72 atoms moved by over 0.5 Å, and the furthest went 0.2 Å."]}], "with_copper_for_comparison": {"Cu(111) | about 10 Å of melt-quenched TaN | Cu(111)": {"specific_resistance_fOhm_m2": {"r²SCAN": 3.24, "PBEsol": 3.06, "LAK": 3.36}, "rigid_work_of_separation_J_m2": {"r²SCAN": 2.69, "PBEsol": 2.88, "RPBE": 2.06}, "notes": ["The cut parts the whole film cleanly from the upper lead."]}}, "bonds_and_charges_in_r²SCAN": {"TaN": {"its_atoms": {"N": {"atoms": 36, "mean_bader_charge_e": -1.85}, "Ta": {"atoms": 36, "mean_bader_charge_e": 1.4}}, "their_neighbours": {"N-N": {"shortest_A": 2.54}, "N-Al": {"shortest_A": 1.9, "within_2.3_A": {"for_each_atom": 0.6, "mean_A": 1.99}}, "N-Sc": {"shortest_A": 2.09, "within_2.59_A": {"for_each_atom": 0.3, "mean_A": 2.22}}, "N-Ta": {"shortest_A": 1.93, "within_2.59_A": {"for_each_atom": 4.0, "mean_A": 2.15}}, "Ta-N": {"shortest_A": 1.93, "within_2.59_A": {"for_each_atom": 4.0, "mean_A": 2.15}}, "Ta-Al": {"shortest_A": 2.64, "within_3.19_A": {"for_each_atom": 0.9, "mean_A": 2.94}}, "Ta-Sc": {"shortest_A": 2.85, "within_3.48_A": {"for_each_atom": 0.4, "mean_A": 3.18}}, "Ta-Ta": {"shortest_A": 2.75, "within_3.48_A": {"for_each_atom": 8.1, "mean_A": 3.06}}}, "the_leads'_atoms_that_it_touches_beyond_that_range": {"Al": {"atoms": 18, "mean_bader_charge_e": 0.42}, "Sc": {"atoms": 6, "mean_bader_charge_e": 1.42}}}, "the leads' deeper relaxed planes": {"lower Al3Sc": {"Al": {"atoms": 18, "mean_bader_charge_e": -0.42}, "Sc": {"atoms": 6, "mean_bader_charge_e": 1.28}}, "upper Al3Sc": {"Sc": {"atoms": 6, "mean_bader_charge_e": 1.28}, "Al": {"atoms": 18, "mean_bader_charge_e": -0.45}}}, "net_bader_charge_e_per_nm2": {"lower Al3Sc": 6.8, "TaN": -18.6, "upper Al3Sc": 11.8}}, "notes": ["The film is disordered, apart from any layering: in its most ordered slice of 16 heavy atoms, the strongest Bragg peak off the normal has 0.84 of a lattice's amplitude, against 0.69 for random places.", "Of its 36 N atoms, the lower lead bonds to 6 and the upper to 7. So its formula is only what was put in, and its own metal has less N to itself than in bulk TaN.", "As the halves relaxed, none of the film's 72 atoms moved by over 0.5 Å, and the furthest went 0.3 Å."], "structure": {"about": "The relaxed slab. Its first 24 atoms and its next 24 are perfect crystal, which the lower and the upper lead continue.", "cell_A": [[10.0101, 0.0, 0.0], [-5.005, 8.669, 0.0], [0.0, 0.0, 45.0]], "atoms_A": [["Al", -1.668, 5.779, 8.859], ["Al", 3.337, 2.89, 8.859], ["Al", 8.342, 0.0, 8.859], ["Al", 0.834, 1.445, 8.859], ["Al", 0.834, 7.224, 8.859], ["Al", 5.839, 4.334, 8.859], ["Al", 0.834, 4.334, 8.859], ["Al", 5.839, 1.445, 8.859], ["Al", -4.171, 7.224, 8.859], ["Sc", -1.668, 2.89, 8.859], ["Sc", 3.337, 0.0, 8.859], ["Sc", 3.337, 5.779, 8.859], ["Al", 1.668, 0.0, 6.5], ["Al", 1.668, 5.779, 6.5], ["Al", 6.673, 2.89, 6.5], ["Al", -0.834, 4.334, 6.5], ["Al", 4.171, 1.445, 6.5], ["Al", 4.171, 7.224, 6.5], ["Al", -0.834, 7.224, 6.5], ["Al", 4.171, 4.334, 6.5], ["Al", -0.834, 1.445, 6.5], ["Sc", -3.337, 5.779, 6.5], ["Sc", 1.668, 2.89, 6.5], ["Sc", 6.673, 0.0, 6.5], ["Sc", 1.704, 5.563, 35.354], ["Sc", -3.301, 8.453, 35.354], ["Sc", 6.709, 2.673, 35.354], ["Al", -0.799, 4.118, 35.354], ["Al", 4.206, 7.008, 35.354], ["Al", 4.206, 1.228, 35.354], ["Al", -0.799, 7.008, 35.354], ["Al", 9.211, 1.228, 35.354], ["Al", 4.206, 4.118, 35.354], ["Al", 1.704, 2.673, 35.354], ["Al", 6.709, 5.563, 35.354], ["Al", 1.704, 8.453, 35.354], ["Sc", 0.035, 8.453, 37.713], ["Sc", 0.035, 2.673, 37.713], ["Sc", 5.04, 5.563, 37.713], ["Al", -2.467, 7.008, 37.713], ["Al", 7.543, 1.228, 37.713], ["Al", 2.538, 4.118, 37.713], ["Al", 2.538, 1.228, 37.713], ["Al", 7.543, 4.118, 37.713], ["Al", 2.538, 7.008, 37.713], ["Al", 0.035, 5.563, 37.713], ["Al", 5.04, 8.453, 37.713], ["Al", 5.04, 2.673, 37.713], ["Al", -1.666, 5.906, 15.974], ["Al", 3.329, 2.933, 15.82], ["Al", 8.359, 0.06, 16.259], ["Al", 0.716, 1.342, 16.307], ["Al", 0.687, 7.226, 16.047], ["Al", 5.685, 4.423, 15.878], ["Al", 0.781, 4.236, 15.878], ["Al", 5.835, 1.435, 15.924], ["Al", -4.089, 7.207, 15.987], ["Sc", 8.181, 3.042, 16.085], ["Sc", 3.364, 0.114, 15.777], ["Sc", 3.14, 5.77, 16.329], ["Al", 1.641, -0.006, 13.56], ["Al", 1.694, 5.762, 13.644], ["Al", 6.7, 2.908, 13.559], ["Al", -0.836, 4.324, 13.586], ["Al", 4.186, 1.504, 13.565], ["Al", 4.167, 7.202, 13.731], ["Al", -0.802, 7.219, 13.592], ["Al", 4.138, 4.364, 13.616], ["Al", 9.158, 1.433, 13.676], ["Sc", -3.296, 5.794, 13.581], ["Sc", 1.619, 2.835, 13.551], ["Sc", 6.693, 0.005, 13.642], ["Al", -0.026, 2.887, 11.233], ["Al", 5.019, 0.005, 11.217], ["Al", 4.995, 5.786, 11.239], ["Al", -2.5, 7.227, 11.213], ["Al", 2.496, 4.337, 11.226], ["Al", 7.513, 1.443, 11.242], ["Al", 2.498, 1.446, 11.204], ["Al", 2.515, 7.217, 11.252], ["Al", -2.496, 4.335, 11.217], ["Sc", 10.0, -0.006, 11.261], ["Sc", 0.009, 5.785, 11.255], ["Sc", 5.007, 2.897, 11.242], ["Sc", 1.641, 5.598, 28.251], ["Sc", -3.231, 8.528, 28.303], ["Sc", 6.791, 2.629, 28.399], ["Al", -0.747, 4.015, 28.064], ["Al", 4.202, 7.105, 28.111], ["Al", 4.368, 1.242, 28.114], ["Al", -0.696, 7.128, 28.017], ["Al", -0.737, 1.276, 28.116], ["Al", 4.271, 4.269, 28.136], ["Al", 1.657, 2.724, 28.076], ["Al", 6.651, 5.576, 28.104], ["Al", 1.705, 8.49, 28.08], ["Sc", 0.042, 8.471, 30.476], ["Sc", 0.031, 2.653, 30.541], ["Sc", 5.049, 5.568, 30.568], ["Al", -2.459, 6.999, 30.648], ["Al", 7.566, 1.195, 30.699], ["Al", 2.545, 4.089, 30.569], ["Al", 2.552, 1.248, 30.681], ["Al", 7.556, 4.129, 30.68], ["Al", 2.535, 7.011, 30.591], ["Al", -0.027, 5.55, 30.567], ["Al", 5.02, 8.448, 30.619], ["Al", 5.024, 2.681, 30.67], ["Sc", 3.365, 2.688, 32.981], ["Sc", -1.627, 5.562, 32.978], ["Sc", 3.376, 8.436, 32.977], ["Al", 0.873, 1.226, 32.979], ["Al", 5.88, 4.117, 32.986], ["Al", 0.866, 7.006, 32.954], ["Al", 0.869, 4.123, 32.965], ["Al", 5.884, 7.011, 32.972], ["Al", 5.873, 1.229, 32.975], ["Al", -1.62, 8.459, 32.974], ["Al", 8.382, 2.667, 32.99], ["Al", 3.368, 5.563, 32.966], ["N", 6.202, 0.689, 19.834], ["N", 8.507, 2.381, 21.078], ["N", -1.783, 4.091, 18.873], ["Ta", 2.715, 1.072, 23.16], ["N", 2.901, 6.168, 18.418], ["N", 4.183, 7.209, 24.39], ["N", 1.874, 5.443, 24.342], ["Ta", 0.219, 7.806, 21.219], ["N", 6.79, 5.395, 24.594], ["Ta", 0.753, 2.868, 21.48], ["N", 2.68, 1.297, 27.085], ["Ta", 8.537, 2.442, 23.373], ["N", 4.029, 5.366, 21.991], ["Ta", 3.436, 2.736, 25.726], ["N", -0.701, 3.932, 24.587], ["Ta", -1.697, 7.806, 18.449], ["Ta", 6.29, 2.215, 21.165], ["N", 0.9, 4.21, 19.702], ["Ta", 8.269, 0.194, 25.604], ["Ta", -0.766, 2.108, 18.951], ["N", 5.312, 5.694, 17.235], ["Ta", 2.05, 3.144, 18.168], ["Ta", 2.846, 4.044, 23.092], ["N", 5.039, 2.81, 27.114], ["N", 6.22, 4.388, 20.775], ["Ta", 2.757, 6.872, 22.856], ["N", -0.187, 6.894, 19.346], ["Ta", 5.048, 8.538, 23.074], ["N", 3.409, 0.816, 19.521], ["N", -3.389, 7.197, 19.29], ["Ta", 5.925, 0.772, 23.728], ["Ta", 4.985, 1.851, 18.556], ["N", 2.139, 7.147, 20.788], ["N", 5.146, 0.112, 17.244], ["N", 4.477, 4.142, 24.559], ["N", -2.43, 6.948, 27.081], ["N", 4.638, 0.962, 21.991], ["Ta", -0.119, 5.168, 18.18], ["Ta", -2.405, 6.725, 23.179], ["Ta", -1.743, 4.469, 20.953], ["N", 0.996, 1.424, 18.255], ["N", 5.075, 5.74, 26.978], ["N", 6.141, 2.967, 17.088], ["Ta", 3.553, 2.377, 20.88], ["Ta", -1.457, 5.542, 25.739], ["Ta", 6.188, 4.388, 18.737], ["N", 0.776, 7.414, 23.18], ["N", 3.843, 3.599, 19.198], ["Ta", 2.723, 5.174, 20.25], ["Ta", 0.989, 4.172, 25.819], ["Ta", 4.635, 7.224, 18.468], ["Ta", -4.043, 7.193, 25.563], ["Ta", 3.471, 5.74, 25.633], ["N", 5.011, 8.569, 26.934], ["N", -3.186, 8.14, 21.943], ["Ta", 0.892, 1.438, 25.492], ["N", -0.998, 6.164, 21.763], ["Ta", 8.381, 0.232, 20.817], ["Ta", 6.327, 3.549, 25.533], ["N", 2.588, 7.193, 26.935], ["Ta", 5.81, 4.494, 22.925], ["N", 7.555, 4.17, 27.12], ["Ta", 1.425, 0.537, 20.189], ["Ta", 0.908, 7.097, 25.375], ["Ta", 1.619, 7.769, 18.582], ["N", 0.669, 1.825, 23.399], ["N", 7.211, 1.863, 24.993], ["N", 8.418, 0.284, 18.512], ["Ta", 0.145, 5.227, 23.213], ["Ta", -1.544, 8.485, 25.649], ["N", 4.3, 1.39, 24.573], ["Ta", 5.567, 6.504, 21.068]]}, "run_times": ["r²SCAN relaxation of a bulk crystal, in our DFT code (4 atoms): 11 s on 16 vCPUs (AMD EPYC).", "r²SCAN relaxation of the bulk crystals on their common plane lattice, in our DFT code (4 atoms): 20 s on 16 vCPUs (AMD EPYC).", "melting and quenching of the film with the learned potentials PET-MAD-XS and PET-MAD (192 atoms): 1,311 s on 16 vCPUs (AMD EPYC).", "r²SCAN relaxation of the stack, in our DFT code, 3 runs (192 atoms): 99 to 108 s each on one H200.", "r²SCAN single point, in our DFT code, 25 runs (48 to 192 atoms): 20 to 286 s each on one H200.", "search for the weakest rigid cut with the learned potentials PET-MAD-XS and PET-MAD, 3 runs (192 atoms): 105 to 144 s each on 16 vCPUs (AMD EPYC, Intel Xeon).", "r²SCAN relaxation of one of the parted halves, in our DFT code, 6 runs (48 to 144 atoms): 8 to 39 s each on one H200.", "PBEsol relaxation of a bulk crystal, in our DFT code (4 atoms): 15 s on 16 vCPUs (AMD EPYC).", "PBEsol single point, in our DFT code, 9 runs (48 to 192 atoms): 13 to 55 s each on one H200.", "RPBE relaxation of a bulk crystal, in our DFT code (4 atoms): 18 s on 16 vCPUs (AMD EPYC).", "RPBE single point, in our DFT code, 9 runs (48 to 192 atoms): 12 to 60 s each on one H200.", "r²SCAN transmission in our DFT code, 3 runs (288 atoms): 120 to 124 s each on one H200.", "PBEsol transmission in our DFT code (288 atoms): 120 s on one H200.", "LAK transmission in our DFT code (288 atoms): 139 s on one H200."]}